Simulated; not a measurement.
{"formula": "SrPd2AsP", "space_group": "I4/mmm", "property": "orbital make-up of the electronic states", "method": {"name": "r²SCAN, with Löwdin's projections of the states", "program": "our DFT code", "known_error": "In our tests on 61 crystals, our DFT code and VASP agreed within 0.05 eV on a centre and 1 point on a share nine times in ten, but another choice of orbitals often changes a share by 10 to 60% of itself, and typically moves a centre by 0.1 eV, or by 0.3 for an early metal's d and 0.7 for a metal's p."}, "notes": ["Our DFT code projects the states on free atoms' orbitals, made orthogonal by Löwdin's method, and our own script averages over energy, so counts and shares are approximate.", "A shell's centre is the mean energy of the middle 80% of its filled states, over all its element's atoms, and its marks are the means around their 10% and 90% points. Its count includes its share of the bonds, so a formally empty shell has one too.", "Energies are from the Fermi level, and states are counted down to −12 eV, or −17 for As 4s, As 4p and P 3p. A shell may have gaps between its marks, so its centre is a mean and needn't be a level. Weight in a distant band can pull a mark far out, and the centre too.", "Densities of states are of both spins, and are converged to about 5%, except beside narrow peaks and in dips. Those at the Fermi level are averaged over about 0.1 eV, so beside a steep edge they take in its tail.", "The rest of the states lies in shells that aren't named, such as most elements' outer s, or in no orbital, as between the atoms. Most metals' empty p shells aren't projected on, so their neighbours' counts and shares take in part of that weight.", "The empty d shell of Sr is projected on for the shares, and not for the counts.", "The d shell of Sr is wide enough to take in part of the neighbours' states, so its weight at the Fermi level can be too high."], "values": {"filled_shells": {"Pd 4d": {"electrons_per_atom": 9.3, "centre_eV": -3.38, "lower_mark_eV": -5.5, "upper_mark_eV": -1.5}, "As 4s": {"electrons_per_atom": 1.7, "centre_eV": -11.3, "lower_mark_eV": -12.5, "upper_mark_eV": -6.2}, "As 4p": {"electrons_per_atom": 3.9, "centre_eV": -3.39, "lower_mark_eV": -5.6, "upper_mark_eV": -0.6}, "P 3p": {"electrons_per_atom": 3.8, "centre_eV": -3.84, "lower_mark_eV": -6.4, "upper_mark_eV": -0.8}}, "states_at_the_fermi_level_per_eV_per_atom": 0.36, "mean_states_per_eV_per_atom_in_ranges_from_the_fermi_level": {"−1.5 to 0 eV": 0.54, "−0.3 to 0 eV": 0.39, "0 to 0.3 eV": 0.35, "0 to 1.5 eV": 0.25}, "shares_at_the_fermi_level_percent": {"Pd 4d": 31, "P 3p": 24, "As 4p": 23, "Sr 4d": 12, "As 4s": 1, "the rest": 10}, "states_at_the_fermi_level_per_eV_per_atom_of_its_element": {"Sr 4d": 0.22, "Pd 4d": 0.28, "As 4s": 0.021, "As 4p": 0.41, "P 3p": 0.43}}, "structure": {"cell": {"a": 4.375, "c": 20.051}, "sites": [["Sr", "4e", 0, 0, 0.1272], ["Pd", "4c", 0, 0.5, 0], ["Pd", "4e", 0, 0, 0.3014], ["As", "4e", 0, 0, 0.4295], ["P", "4d", 0, 0.5, 0.25]], "relaxed_in": "r²SCAN", "starting_structure": "a calculated one, made by putting other elements into a structure from the Materials Project or the Crystallography Open Database and relaxing it with the learned potential PET-OMat"}, "ground_state": {"method": "r²SCAN", "program": "our DFT code", "energy_above_hull_meV_per_atom": 22, "magnetic_order": "none"}, "notes_on_the_results": {"notes": ["Within 1.5 eV of the Fermi level the density of states, per eV and atom and averaged over about 0.1 eV, is highest (0.66) at −1.40 eV. Within 1.5 eV of the Fermi level it is lowest (0.18) at +0.50 eV."]}, "run_times": {"this_property": ["Our DFT code, r²SCAN single point with density of states, 2 runs (10 atoms, 8×8×8 k-mesh, 15×15×15 k-mesh for the density of states): 26 to 27 s each on 16 vCPUs (AMD EPYC).", "Of these, the runs added for the analysis of the shells (methods run: r²SCAN) used 6.9 vCPU-minutes.", "Of these, the runs added for the analysis of the Fermi level (methods run: r²SCAN) used 7.2 vCPU-minutes.", "A calculation may also rest on runs that weren't added for it."]}}